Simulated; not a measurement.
{"formula": "Ag6TeS2", "space_group": "C2/m", "property": "lattice thermal conductivity", "of": {"temperature_K": 300}, "method": {"name": "harmonic phonons by finite displacements in r²SCAN+rVV10", "program": "Our DFT code for the forces and phonopy 4.13 for the interpolation, with our own scripts for the force constants and sums", "known_error": "In our tests of r²SCAN, 11 of 136 crystals with a measured structure had an imaginary mode, and in 7 crystals whose lowest mode was at 20i to 73i cm⁻¹, VASP's lay within 9 cm⁻¹ of it."}, "notes": ["The electrons are smeared by 0.15 eV, which weakens any anomaly that comes from the Fermi surface.", "In a metal an imaginary mode can depend on the functional: in our test on a compound without moments, one of about 70i cm⁻¹ in r²SCAN was a real 75 in PBEsol.", "The k-points can move a metal's low modes far: in our tests a denser mesh raised one by half in one metal, and made a large imaginary one real in another.", "Wavevectors q are in the reciprocal axes of the conventional cell.", "The values leave out spin–orbit coupling.", "The remaining notes are on the crystal's structure and ground state.", "r²SCAN+rVV10 puts Cu's and Ag's filled d levels too high, so such a compound's gap is typically 0.6 to 1.1 eV too narrow, and can close."], "caution": "Some of these results are doubtful; see the notes after them.", "values": {"conductivity_W_per_m_K": null}, "structure": {"cell": {"a": 13.109, "b": 4.319, "c": 8.435, "beta": 114.26}, "sites": [["Ag", "4i", 0.0557, 0, 0.3444], ["Ag", "4i", 0.2951, 0, 0.4282], ["Ag", "4i", 0.356, 0, 0.8289], ["Te", "2a", 0, 0, 0], ["S", "4i", 0.1495, 0, 0.6639]], "relaxed_in": "r²SCAN+rVV10", "starting_structure": "a calculated one from the Alexandria database"}, "ground_state": {"method": "r²SCAN+rVV10", "program": "our DFT code", "energy_above_hull_meV_per_atom": 125, "magnetic_order": "none"}, "notes_on_the_results": {"notes": ["No conductivity was calculated, since the Boltzmann equation needs every phonon to be real.", "The imaginary modes weren't calculated again with more k-points, although too few can make one where the bands are steep.", "There are imaginary modes at 6 of the 6 wavevectors that were calculated. The lowest calculated mode is 37i cm⁻¹ at q = (1/2, 1/2, 0). It has 53% of its kinetic energy on Te and 45% on Ag. Te moves furthest. So the crystal, as calculated, would distort at 0 K, unless zero-point motion prevents it. Heat can make such a structure stable, which harmonic phonons can't show.", "The remaining notes are on the crystal's structure and ground state.", "Another structure of this formula, one from Alexandria in space group C2/c, lies 94 meV per atom below the crystal."]}, "run_times": {"this_property": ["Our DFT code, r²SCAN+rVV10 single point, 81 runs: from 12 s (9 atoms, 288 k-points) to 2.1 min (18 atoms, 144 k-points) on 16 vCPUs, summing to 81 min.", "phonopy, phonon spectrum and thermal properties from given force constants (9 atoms): 2 s on 4 vCPUs (AMD EPYC).", "phonopy, phonon density of states from given force constants (9 atoms): 2 s on 4 vCPUs (AMD EPYC).", "Together these used 22 vCPU-hours."]}}